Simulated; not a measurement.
{"formula": "PbRuF5", "space_group": "C2/c", "property": "relaxed structure and formation energy", "method": {"name": "r²SCAN", "program": "dft", "known_error": "On oxides and halides in our tests, it missed measured formation enthalpies by 0.07 eV per atom and volumes by 1% on average. Its competing phases and elements may have used any of our builds. Put on one zero, their energies agreed within 0.13 meV per atom in nine of ten, but about one magnetic run in fifty ended in another state."}, "notes": ["A learned potential took the relaxation's first steps, and DFT finished it. No distortion of lower symmetry was looked for, except any that an order of spins or orbitals brings, so the crystal may be unstable against one.", "The values with spin–orbit coupling rest on a further run, with no atom moved and the spins started along c. All the others leave it out. In our tests on four compounds of Pb, formation energies lay 0.12 eV per atom below measured enthalpies on average without the coupling, and 0.03 below with it.", "The hull is built from a list of measured and predicted phases of these elements, in the same method. Most of those were relaxed by a learned potential and then loosely by DFT, which in a few left the potential's cell as it was.", "In our tests the cohesive energies of 22 transition metals missed by 0.4 eV per atom on average, and a compound carries its elements' errors in proportion.", "Without spin–orbit coupling, which lowers free atoms of Tl, Pb, Bi and Po, the cohesive energy is too high.", "A label such as F1 counts that element's sites, in the structure's order.", "The formation energy is relative to fcc Pb, hcp Ru and F₂ molecules.", "Our list of phases has no other structure of this formula, so none was compared.", "The magnetic orders were compared without spin–orbit coupling, which is strong on Ru, and can change which is lowest.", "r²SCAN can choose the wrong magnetic order, or give one to a crystal that really has none."], "caution": "Some of these results are doubtful; see the notes after them.", "values": {"formation_energy_eV_per_atom": -2.13, "energy_above_hull_meV_per_atom": 64, "cohesive_energy_eV_per_atom": 4.06, "band_gap_eV": 0.82, "gap_is_direct": true, "least_direct_gap_eV": 0.82, "density_g_per_cm3": 5.6, "volume_Å3_per_atom": 17.09, "magnetic_order": "antiferromagnetic", "kind_of_order_is_decided_in_this_method": true, "net_moment_μB_per_formula_unit": 0.0, "formation_energy_with_spin_orbit_eV_per_atom": -2.077, "band_gap_with_spin_orbit_eV": 0.79, "dimensions_of_bonding": 3, "is_polar": false, "nearest_neighbours_Å": {"Ru–F": 1.96, "Pb–F": 2.39}, "neighbours": {"Pb": "7 F at 2.39 to 2.59 Å [distorted PbF₇ pentagonal bipyramid]", "Ru": "6 F (2 at 1.96, 2 at 1.99 and 2 at 2.07 Å) [RuF₆ octahedron, angles 82 to 98°]", "F1": "2 Ru at 2.07 Å (148° apart) and 1 Pb at 2.59 Å", "F2": "1 Ru at 1.99 Å and 2 Pb at 2.48 and 2.57 Å", "F3": "1 Ru at 1.96 Å and 1 Pb at 2.39 Å (Ru–F–Pb 176°)"}, "shortest_distances_of_other_pairs_Å": {"Pb–Ru": 3.73, "Ru–Ru": 3.98}, "lowest_mixture_of_other_formulas": [{"formula": "PbRuF6", "space_group": "C2", "share_of_atoms": 0.571, "formation_energy_eV_per_atom": -2.233, "structure_is_from": "Alexandria"}, {"formula": "Pb2RuF8", "space_group": "C2/m", "share_of_atoms": 0.393, "formation_energy_eV_per_atom": -2.337, "structure_is_from": "Alexandria"}, {"formula": "Ru", "share_of_atoms": 0.036}], "energy_above_that_mixture_meV_per_atom": 64}, "structure": {"cell": {"a": 9.582, "b": 6.937, "c": 7.953, "beta": 115.18}, "sites": [["Pb", "4e", 0, 0.4555, 0.25], ["Ru", "4a", 0, 0, 0], ["F", "4e", 0, 0.0823, 0.25], ["F", "8f", 0.0068, 0.2839, 0.9666], ["F", "8f", 0.2258, 0.0104, 0.6177]], "relaxed_in": "r²SCAN", "before_relaxation": {"source": "a calculated one from the Alexandria database", "space_group": "C2/c", "cell": {"a": 9.58, "b": 7.078, "c": 7.953, "beta": 113.73}, "sites": [["Pb", "4e", 0, 0.4622, 0.25], ["Ru", "4a", 0, 0, 0], ["F", "4e", 0, 0.0782, 0.25], ["F", "8f", 0.0069, 0.2857, 0.9685], ["F", "8f", 0.2259, 0.0115, 0.6135]]}}, "notes_on_the_results": {"notes": ["Through its 7 F, Pb shares edges with 2 Pb and 2 Ru, and corners with 4 Ru. Through its 6 F, Ru shares edges with 2 Pb, and corners with 4 Pb and 2 Ru (Ru–F–Ru 148°).", "The band gap is direct, at the zone-boundary point k = (0.5, 0.5, 0). Here k is in the reciprocal axes of the conventional cell.", "Without a U, the gap in r²SCAN of a compound with moments on an open d shell can be several times too narrow."]}, "run_times": {"relaxation_and_ground_state": ["The learned potential PET-MAD, first guess at the structure, which DFT may not use (14 atoms): 12 s on 4 vCPUs (Intel Xeon).", "r²SCAN single point, 6 runs (14 atoms): from 10 s (60 k-points, light settings) to 28 s (45 k-points, spin-polarised) on 4 vCPUs (Intel Xeon), summing to 1.9 min.", "r²SCAN single point, 11 runs (spin-polarised): from 11 s (56 atoms, 15 k-points, light settings) to 40 s (14 atoms, 189 k-points) on 16 vCPUs, summing to 3.7 min.", "r²SCAN relaxation (14 atoms, 75 k-points, spin-polarised, 8 steps): 12 s on 16 vCPUs (AMD EPYC).", "r²SCAN single point with band energies, 3 runs (14 atoms, spin-polarised): from 13 s (60 k-points, bands at 16 k-points) to 89 s (189 k-points, bands at 268 k-points) on 16 vCPUs (Intel Xeon), summing to 2.5 min.", "r²SCAN+SOC single point with band energies (14 atoms, 60 k-points, bands at 16 k-points): 27 s on 16 vCPUs (Intel Xeon).", "Together these used 1.9 vCPU-hours."]}}